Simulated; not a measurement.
{"formula": "CuGePS", "space_group": "R3m", "property": "point defect", "of": {"defect": "Cu on Ge's site"}, "method": {"name": "r²SCAN supercell at one k-point, searched from several starting structures in PBEsol, corrected for its size, and set against HSE06's band edges", "program": "VASP 6.6.1, with our DFT code for the band edges and the permittivity, and pydefect 0.10.1 for the correction", "known_error": "This sort of defect wasn't checked systematically, but donors' levels deeper than 0.1 eV were 0.4 eV from measured ones on average, and anion vacancies' 0.6 eV; formation energies were 0.5 eV off for Schottky and Frenkel pairs, nearly all in halides, and a like calculation of neutral oxygen vacancies was 0.8 eV off; those tests had no host whose gap r²SCAN closes."}, "notes": ["The remaining notes are on the crystal's structure and ground state.", "r²SCAN puts Cu's and Ag's filled d levels too high, so such a compound's gap is typically 0.6 to 1.1 eV too narrow, and can close."], "caution": "Some of these results are doubtful; see the notes after them.", "values": {"host_band_gap_eV": 0.64, "stable_charges": [0, -1, -2, -3], "further_charges_may_be_stable": true, "transition_levels": [{"charges": "0/-1", "above_valence_band_eV": 0.05, "below_conduction_band_eV": 0.59, "kind": "shallow acceptor"}, {"charges": "-1/-2", "above_valence_band_eV": 0.23, "below_conduction_band_eV": 0.41}, {"charges": "-2/-3", "above_valence_band_eV": 0.59, "below_conduction_band_eV": 0.05}], "formation_energy_with_fermi_level_at_valence_band_top_eV": {"0": 1.59, "-1": 1.64, "-2": 1.86, "-3": 2.46}, "formation_energy_with_fermi_level_in_mid_gap_eV": 1.22, "growth_for_these_energies": {"favours_the_defect": "most", "chemical_potentials_from_elements_at_0_K_eV": {"Cu": -0.08, "Ge": -0.11}, "in_equilibrium_with": ["solid Cu₂P from Alexandria", "solid CuP₂ from the Materials Project", "solid Cu₃GeS₄ from Alexandria"]}, "opposite_growth": {"chemical_potentials_from_elements_at_0_K_eV": {"Cu": -0.43, "Ge": 0.0}, "in_equilibrium_with": ["elemental Ge", "solid GeS₂ from the Materials Project", "solid CuGe₂P₃ from Alexandria"], "adds_to_formation_energy_eV": 0.46}, "unpaired_electrons": {"-1": 0, "-2": 1, "-3": 0}}, "structure": {"cell": {"a": 3.747, "c": 18.463}, "sites": [["Cu", "3a", 0, 0, 0], ["Ge", "3a", 0, 0, 0.4928], ["P", "3a", 0, 0, 0.8798], ["S", "3a", 0, 0, 0.3731]], "relaxed_in": "r²SCAN", "starting_structure": "a calculated one, made by putting other elements into a structure from the Materials Project or the Crystallography Open Database and relaxing it with the learned potential PET-OMat"}, "ground_state": {"method": "r²SCAN", "program": "our DFT code", "energy_above_hull_meV_per_atom": 0, "magnetic_order": "none"}, "notes_on_the_results": {"notes": ["Charges from −1 to −3 were calculated, in a supercell of 48 atoms whose images lie 9.9 Å apart. There, at one mean-value k-point, away from Γ, VASP relaxed seven defect structures with PBEsol, and then, with r²SCAN, the best at each charge that the defect held. A relaxation stops, often at its first step in the second functional, once it is predicted to gain under 4 meV more in the first or 8 meV in the second, and that gain is counted. One that runs out of steps may have up to 50 meV left. The size correction (after Kumagai and Oba) uses a static permittivity of 11.7 to 13.2 by axis, from our DFT code's perturbation theory with r²SCAN. That functional gives this crystal next to no gap, so the permittivity is a rough one, from a coarse k-mesh that avoids the points of high symmetry.", "Aligned by the mean electrostatic potential, HSE06's valence-band top lies 0.53 eV below r²SCAN's, and its conduction-band bottom 0.06 eV above r²SCAN's, whose gap is 0.06 eV with the supercell's settings. Unless it is said below, a deep level stays put while those edges move, so its depth changes by that edge's shift.", "The level (0/−1) is shallow: no supercell had that charge, and a hydrogen-like model with a calculated band mass of 0.52 free-electron masses binds it by roughly 0.048 eV. At a charge of −1 and −2 the hole has a wide orbital made of the band's own states, so that hole's energy is counted from the valence-band top, and moves with it from r²SCAN to HSE06.", "At a charge of −3, it has 3 P at 2.25 to 2.27 Å and 1 S at 2.27 Å, where Ge had 1 S at 2.21 Å and 3 P at 2.38 Å. At a charge of −2, with one unpaired electron and 42% of the atoms' spin on one S and four Cu, it has 3 P at 2.26 Å and 1 S at 2.26 Å, where Ge had 1 S at 2.21 Å and 3 P at 2.38 Å. At a charge of −1, it has 3 P at 2.25 Å and 1 S at 2.26 Å, where Ge had 1 S at 2.21 Å and 3 P at 2.38 Å.", "The following capture's numbers are only for information, and aren't settled, since a carrier has a wide orbital, which so small a cell confines. At a charge of −1 the defect can capture an electron from the conduction-band bottom, which frees 0.41 eV. The atoms then move, by 0.7 amu^½ Å in mass-weighted distance, and give 0.04 eV to phonons, so the emission peaks at 0.37 eV. Of that relaxation, 0.02 eV is the correction for the cell's size, mostly for the ions' polarisation beyond it. The motion and its forces are only those within the cell. They relax too little within the cell for the phonons' energy to be told from noise, but by a classical estimate the band is 0.11 eV wide at half its height at 300 K. As it came, that energy is 32 meV, for a Huang–Rhys factor of 1.4, which is only for information. The two states' parabolas cross 0.77 eV up, which is the classical barrier to capture without light. Any error in HSE06's gap passes into these energies.", "Where Cu has a partly filled d or f shell, its levels are less sure, since r²SCAN misplaces such a shell. No run was made at a charge of 0, so a deeper state there isn't ruled out. No run was made at a positive charge, since the search stops where PBEsol shows no level of the defect's own for more holes, so such a state isn't ruled out. That near the conduction-band bottom, and at so high a charge, (−2/−3) may not lie in the gap at all, given the error of the correction for the cell's size.", "With so narrow a gap in r²SCAN the bands are far from parabolic, so the band mass is rough, and so is a shallow level's depth. Only the nearest neighbours are listed, so longer bonds may be left out."]}, "run_times": {"this_property": ["Our DFT code, r²SCAN single point, 2 runs (4 atoms): 5 s (108 k-points) and 19 s (2,916 k-points) on 4 vCPUs (AMD EPYC).", "Our DFT code, HSE06 single point with band energies, 2 runs (4 atoms, 196 k-points): 21 s (bands at 1 k-point) and 25 s (bands at 3 k-points) on 16 vCPUs (AMD EPYC).", "Our DFT code, HSE06 single point (4 atoms, 196 k-points): 13 s on 16 vCPUs (AMD EPYC).", "Our DFT code, r²SCAN single point with band energies (4 atoms, 256 k-points, bands at 4 k-points): 6 s on 4 vCPUs (AMD EPYC).", "Our DFT code, r²SCAN DFPT permittivity and Born charges with their ground state (4 atoms, 108 k-points): 81 s on 4 vCPUs (AMD EPYC).", "Our DFT code, r²SCAN DFPT Γ-point phonons with their ground state (4 atoms, 108 k-points): 3.5 min on 4 vCPUs (AMD EPYC).", "pydefect, finite-size charge corrections, 12 runs: 2 to 3 s each on 4 vCPUs, summing to 26 s.", "Its runs, timed or not, include those on the perfect crystal, and any on an element, but not those behind its hull of competing phases."]}}